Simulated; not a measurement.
{"formula": "CuIn3P2Te2", "space_group": "P-4m2", "property": "point defect", "of": {"defect": "Sn on In's site", "site": ["In", "1d", 0, 0, 0.5]}, "method": {"name": "r²SCAN+rVV10 supercell at one k-point, searched from several starting structures in PBEsol, corrected for its size, and set against HSE06's band edges", "program": "VASP 6.6.1, with our DFT code for the band edges and the permittivity, and pydefect 0.10.1 for the correction", "known_error": "Twenty donors' levels were 0.15 eV from measured ones on average, but the seven deeper than 0.1 eV were 0.4 off and the worst 1.4; formation energies were 0.5 eV off for Schottky and Frenkel pairs, nearly all in halides, and a like calculation of neutral oxygen vacancies was 0.8 eV off."}, "notes": ["Charges from +1 to −1 were calculated, in a supercell of 48 atoms whose images lie 9.5 Å apart. There, at one mean-value k-point, away from Γ, VASP relaxed 13 defect structures with PBEsol, and then, with r²SCAN+rVV10, the best at each charge that the defect held. A relaxation stops, often at its first step in the second functional, once it is predicted to gain under 4 meV more in the first or 8 meV in the second, and that gain is counted. One that runs out of steps may have up to 50 meV left. The size correction (after Kumagai and Oba) uses a static permittivity of 12.0 to 12.2 by axis, from our DFT code's perturbation theory with r²SCAN. That functional gives this crystal a direct gap of only 0.32 eV, so the permittivity is a rough one, from a coarse k-mesh that avoids the points of high symmetry. Of two sites it is on the one that is lowest at a charge of +1, by 0.04 eV in PBEsol. Its other charges were started only there, and on another site its levels may differ.", "Only the nearest neighbours are listed, so longer bonds may be left out.", "The remaining notes are on the crystal's structure and ground state.", "The ground state's two gaps alone don't show whether spin–orbit coupling has inverted the bands.", "r²SCAN+rVV10 puts Cu's and Ag's filled d levels too high, so such a compound's gap is typically 0.6 to 1.1 eV too narrow, and can close.", "With spin–orbit coupling a gap in r²SCAN+rVV10 is usually too narrow, unless the bands are inverted, so it needn't be nearer the real one than the gap without."], "values": {"host_band_gap_eV": 0.8, "stable_charges": [1, 0], "transition_levels": [{"charges": "+1/0", "above_valence_band_eV": 0.8, "below_conduction_band_eV": 0.01, "kind": "shallow donor"}], "formation_energy_with_fermi_level_at_valence_band_top_eV": {"+1": 0.2, "0": 0.99, "-1": 2.44}, "formation_energy_with_fermi_level_in_mid_gap_eV": 0.6, "growth_for_these_energies": {"favours_the_defect": "most", "chemical_potentials_from_elements_at_0_K_eV": {"Sn": -0.17, "In": -0.48}, "in_equilibrium_with": ["the phases into which the crystal would decompose, in its place", "solid InTe (structure by analogy)", "solid SnTe from the Materials Project"]}}, "structure": {"cell": {"a": 4.262, "c": 12.137}, "sites": [["Cu", "1a", 0, 0, 0], ["In", "1d", 0, 0, 0.5], ["In", "2f", 0.5, 0.5, 0.2639], ["P", "2g", 0, 0.5, 0.3817], ["Te", "2g", 0, 0.5, 0.8845]], "relaxed_in": "r²SCAN+rVV10", "starting_structure": "a calculated one, made by putting other elements into a structure from the Materials Project or the Crystallography Open Database and relaxing it with the learned potential PET-OMat"}, "ground_state": {"method": "r²SCAN+rVV10", "program": "our DFT code", "energy_above_hull_meV_per_atom": 12, "magnetic_order": "none"}, "notes_on_the_results": {"notes": ["Aligned by the mean electrostatic potential, HSE06's valence-band top lies 0.38 eV below r²SCAN+rVV10's, and its conduction-band bottom 0.11 eV above r²SCAN+rVV10's, whose gap is 0.31 eV with the supercell's settings. These values leave out spin–orbit coupling, which narrows the ground state's gap by 0.12 eV. Unless it is said below, a deep level stays put while those edges move, so its depth changes by that edge's shift.", "The level (+1/0) is shallow: no deeper state of its electron was found by a search that began in PBEsol, and a hydrogen-like model with a calculated band mass of 0.084 free-electron masses binds it by under 0.01 eV. No negative state was found to be stable in the gap (though the crossing (+1/−1) lies only 0.32 eV inside the conduction band).", "At a charge of +1, it has 4 P at 2.55 Å, where In had 4 P at 2.57 Å.", "At a charge of −1 it or the atoms near it can rearrange, but the best such structure that was found misses being stable by 0.64 eV where it comes nearest: it has 3 P at 2.61 Å, where In had 4 P at 2.57 Å (of which 1 P is now 3.43 Å away), and lies 1.2 Å off the site.", "These energies put the crystal 12 meV per atom above its competing phases of other formulas, which is within the functional's error, so it is taken as level with them, which narrows the chemical potentials' range or fixes them."]}, "run_times": {"this_property": ["Our DFT code, r²SCAN single point, 2 runs (8 atoms): 10 s (50 k-points) and 14 s (243 k-points) on 4 vCPUs (AMD EPYC).", "Our DFT code, r²SCAN single point with band energies, 4 runs (8 atoms): from 10 s (147 k-points, bands at 4 k-points) to 25 s (100 k-points, bands at 78 k-points) on 4 vCPUs (AMD EPYC), summing to 58 s.", "Our DFT code, HSE06 single point with band energies (8 atoms, 147 k-points, bands at 3 k-points): 2.2 min on 16 vCPUs (AMD EPYC).", "Our DFT code, HSE06 single point (8 atoms, 147 k-points): 69 s on 16 vCPUs (AMD EPYC).", "Our DFT code, r²SCAN DFPT permittivity and Born charges with their ground state (8 atoms, 36 k-points): 4.1 min on 4 vCPUs (AMD EPYC).", "Our DFT code, r²SCAN DFPT Γ-point phonons with their ground state (8 atoms, 36 k-points): 12 min on 4 vCPUs (AMD EPYC).", "pydefect, finite-size charge corrections, 12 runs: 2 to 3 s each on 4 vCPUs (AMD EPYC), summing to 32 s.", "Its runs, timed or not, include those on the perfect crystal, and any on an element, but not those behind its hull of competing phases."]}}